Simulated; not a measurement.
{"formula": "Cu5Al3", "space_group": "Cmmm", "property": "optical response and colour of a metal", "method": {"name": "r²SCAN", "program": "dft", "known_error": "In our tests on 21 metals, its reflectance near 633 nm missed the measured one by 4 percentage points in the median, but by 19 to 28 in copper, TiN and AuAl₂, and in an earlier test by 38 in VN."}, "notes": ["The spectrum is that of independent particles, without local fields or spin–orbit coupling. The free electrons' damping isn't calculated, but taken as 0.1 eV. The transitions between bands are smeared by 0.1 eV, and their lifetimes, which would smooth peaks and dips, are left out.", "A reflectance is a flat surface's at normal incidence, and the colour is that of its mirror reflection in daylight. They and ε are means over polarisations. The film is free-standing and has that mean ε, and the sunlight is AM1.5G. The sphere is far smaller than the wavelength, and a value for a range is a mean over photon energy.", "r²SCAN puts the filled d bands of Cu too high, so any transitions from them begin too low, in a true metal by some tenths of an eV.", "The lowest plasmon is taken as the first energy at which ε₁ rises through zero with an ε₂ under 2, or under 5 if that zero is sharp. The strongest peak of energy loss can lie far higher. Over 8 eV ε₁ often grazes zero, so the plasmon can be many eV wide, and another zero could have counted. Its energy hasn't been tested against measurement."], "structure": {"cell": {"a": 5.983, "b": 8.163, "c": 4.083}, "sites": [["Cu", "2a", 0, 0, 0], ["Cu", "4e", 0.25, 0.25, 0], ["Cu", "4h", 0.2666, 0, 0.5], ["Al", "2b", 0.5, 0, 0], ["Al", "4j", 0, 0.2361, 0.5]], "relaxed_in": "r²SCAN", "starting_structure": "a calculated one from the Alexandria database"}, "values": {"unscreened_plasma_energy_of_free_electrons_eV": 7.37, "least_unscreened_plasma_energy_over_polarisations_eV": 6.68, "polarisation_of_plasmon_and_onset": "along c", "lowest_plasmon_eV": 16.23, "interband_onset_eV": null, "reflectance_percent": {"450 nm": 61, "550 nm": 60, "633 nm": 55, "650 nm": 54}, "permittivity_at_633_nm": {"ε1": 3.6, "ε2": 25}, "interband_ε2": {"0.5 eV": 56, "0.75 eV": 27, "1 eV": 8.0, "1.25 eV": 4.2, "1.5 eV": 6.0, "2 eV": 25, "3 eV": 17, "5 eV": 6.0}, "colour_CIELAB": {"L*": 81, "a*": -2, "b*": -2, "C*": 2}, "sunlight_absorbed_by_an_opaque_piece_percent": 32, "daylight_through_a_10_nm_film_percent": 17, "width_of_hyperbolic_range_eV": 0.0, "absorption_of_a_small_sphere_in_water_um2_per_um3": {"400 to 700 nm": 12, "700 to 1350 nm": 7.0}, "mean_interband_ε2_from_800_to_2500_nm": 17}, "ground_state": {"method": "r²SCAN", "program": "dft", "energy_above_hull_meV_per_atom": 12, "magnetic_order": "none"}, "notes_on_the_results": {"notes": ["The free electrons' plasma energy is 7.37 eV (6.7 along a, 7.6 along b and 7.8 along c). The plasmon is given for light polarised along c, where the crystal conducts best. That polarisation's ε₁ first rises through zero at 1.57 eV, but with an ε₂ of 11 that is too damped to count as a plasmon. The lowest zero that is sharp, or has little loss, is the plasmon at 16.23 eV.", "Up to 8 eV, the mean ε₂ of the transitions between bands has a local peak of 26 at 2.1 eV. For light polarised along c, the ε₂ of the transitions between bands is already over 1 at 0.3 eV, the lowest energy that is looked at, so no onset is given. A clear window, in which it stays under 1 just above the plasmon, is looked for only where the plasmon lies under 5 eV.", "At 633 nm, depending on the polarisation, it reflects 56% along a, 53% along b and 57% along c, a contrast of 3 points by the unrounded values.", "Between 0.5 and 5 eV, a small sphere of it in water absorbs with its most prominent peak at 1.51 eV, where its cross-section for each volume is 20 μm² per μm³ and ε is −3.6 + 7.4i for the polarisation that absorbs most. By 5 eV that cross-section has risen further, to 87. The sphere's plasmon needs ε₁ near −3.5 and a small ε₂.", "From 2.00 eV to 2.16 eV, ε₁ is negative for one polarisation and positive for another. But to count as hyperbolic it has to be larger in size than ε₂ in both, and no such range is 0.05 eV wide. Within that stretch it comes nearest at 2.08 eV, where ε is 0.38 + 28i along a, 2.3 + 26i along b and −2.2 + 25i along c."]}, "run_times": {"this_property": ["r²SCAN single point with independent-particle optics (8 atoms, 648 k-points, 33 empty bands): 16 min on 4 vCPUs (AMD EPYC)."]}}